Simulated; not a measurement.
{"material": "amorphous SiO₂/largely crystalline HfO₂ with an oxide layer of 75% B and 25% Lu", "family": "dipole layers between amorphous silica and largely crystalline hafnia", "design": {"dopant": "Lu", "codopant": "B", "share": 75}, "added_cations_1e14_per_cm2": {"B": 5.44, "Lu": 1.81}, "method": "Learned potentials made this structure. NEP89 quenched the two films, and PET-MAD relaxed them, and then, with every mass set to 25 u, melted the middle of the stack at 5000 K, held it at 3200 K for 4.5 ps, cooled it to 1400 K in 9 ps and then to 100 K, and relaxed it. r²SCAN at 500 eV (PAW, Γ point, dipole correction) then relaxed it for up to 12 steps, towards 0.12 eV/Å. Atoms tagged 0 stayed where the potentials put them, and those tagged 2 moved as one body. The undoped stacks' and crystalline oxides' values were calculated beforehand in the DFT code, with the same PAW files. A threshold shift is the vacuum step of a blank, which is the same stack with a layer of HfO₂, less this stack's.", "check_against_measurements": "This method missed its check: for six elements, differences between mean shifts were 0.32 V off, where 0.25 was allowed and predicting no change gives 0.44. That supports a large change's direction, and not its size. The other quantities are unchecked. No measured shift was compared for B. No measured shift was compared for Lu.", "limits": "There is no silicon channel, gate metal or fixed charge, and the layer was put at the interface by hand. The potentials have no explicit long-range electrostatics. PET-MAD's energies favour large dipoles more than r²SCAN's do, so it probably exaggerates differences between layers. The slab's free faces can set its gap. The melt's height is fixed by an assumed volume for each oxide, which the added thickness mostly repeats.", "note": "This is one small glass. Its step scatters from glass to glass by 0.6 to 1.2 V, depending on the layer, so only the mean of many is a prediction. A state's shares are as the DFT code divides it among the atoms, and another division would give other shares.", "zero_of_the_shifts": "The blank only adds HfO₂ to HfO₂, which should shift nothing, yet its vacuum step lies 0.26 ± 0.05 V from that of the stack with no layer, for an unknown cause. So the zero of these shifts is unsure by about that much, and those from the blank were mostly more negative than the measured ones. This layer's mean shift is negative from the blank and positive from the stack with no layer, so the calculation doesn't show which way it moves a threshold.", "threshold_shift_of_all_cells_V": {"mean": -0.133, "standard_error": 0.079, "cells": 128, "mean_from_the_stack_with_no_layer": 0.132}, "r2SCAN": {"vacuum_step_hafnia_less_silica_eV": -1.981, "slab_gap_eV": 4.083, "highest_filled_state_shares": {"Si": 0.01, "O": 0.93, "Hf": 0.02, "B": 0.03, "Lu": 0.0}, "lowest_empty_state_shares": {"Si": 0.0, "O": 0.39, "Hf": 0.6, "B": 0.0, "Lu": 0.0}, "threshold_shift_V": -0.161, "largest_force_left_eV_per_angstrom": 0.115, "dopants": {"B": {"effective_coordination_number": 3.07, "oxygen_bond_angstrom": 1.381, "share_of_its_oxygens_on_Si": 0.44, "share_of_its_oxygens_on_Hf": 0.61}, "Lu": {"effective_coordination_number": 5.12, "oxygen_bond_angstrom": 2.186, "share_of_its_oxygens_on_Si": 0.0, "share_of_its_oxygens_on_Hf": 0.89}}, "Si_O_Si_bridges": 43, "oxygens_on_one_Si": 10, "O_O_bonds": 0}, "structure_from_the_learned_potentials": {"cell_angstrom": [10.5, 10.5, 29.0], "elements": "Si Si O O O Si O Si Si O O Si O O Si O O O O O O Si O O Si Si Si Si O O O Si O O O O Si O Si O O O O O Si O O O Si O O Si O Si O O Si O O O Si O Si O O O O O Si O Si O Hf O Hf O O O O O O O O O Hf Hf Hf Hf O O O O O O O Hf Hf Hf O O O O O Hf Hf O O O O Hf O Hf O O O Hf O Hf Hf O Hf O O Hf O O O O Hf Hf Hf O Hf O O O O O Hf O Hf O O O O B O B O Lu O Lu O B O B O O O O B O B O", "tags": "11010011101110000100101101000010011000100000001101111100010111110011101111111111112121212122211211222122222122221212212212121221212111212111122211111111111111111111", "positions_angstrom": [[7.328, 5.545, 13.04], [5.741, 7.538, 9.623], [6.332, 1.3, 5.307], [4.664, 3.426, 12.451], [5.314, 8.679, 8.515], [4.929, 1.329, 6.161], [6.808, 2.303, 13.504], [7.794, 3.708, 10.691], [1.484, 8.786, 12.658], [9.841, 3.925, 7.034], [0.018, 5.476, 9.977], [9.065, 9.907, 13.248], [4.882, 0.844, 12.262], [1.359, 10.039, 5.554], [8.41, 9.022, 7.502], [3.289, 8.158, 5.734], [5.456, 6.79, 6.531], [7.347, 5.077, 11.469], [3.045, 9.826, 7.747], [9.927, 9.384, 7.072], [4.503, 6.6, 10.127], [8.284, 3.799, 7.496], [2.341, 10.076, 12.073], [2.327, 8.005, 13.818], [10.483, 0.13, 6.199], [10.419, 6.607, 11.168], [7.74, 1.018, 6.082], [6.879, 6.454, 7.225], [4.402, 2.863, 6.241], [0.426, 1.409, 7.069], [9.034, 0.931, 13.804], [3.821, 6.833, 6.513], [3.861, 0.31, 5.471], [6.624, 2.568, 10.912], [2.616, 7.69, 16.667], [8.003, 7.577, 6.896], [0.567, 2.962, 7.461], [3.082, 6.84, 7.992], [10.263, 4.017, 12.49], [7.867, 2.301, 7.068], [8.279, 9.181, 9.094], [9.19, 0.723, 5.328], [6.716, 6.516, 8.844], [3.444, 5.372, 5.887], [4.472, 10.071, 8.52], [1.948, 3.514, 6.886], [8.027, 9.127, 14.237], [4.11, 10.414, 10.046], [2.856, 9.693, 6.117], [7.706, 7.109, 13.136], [9.084, 3.296, 11.592], [3.47, 5.781, 9.173], [6.6, 8.227, 10.795], [7.915, 1.818, 14.588], [8.104, 3.951, 9.088], [0.556, 2.949, 9.079], [3.469, 4.04, 6.836], [1.11, 7.692, 11.465], [7.447, 10.14, 6.864], [0.074, 9.316, 13.295], [5.751, 2.226, 12.269], [4.385, 8.653, 12.078], [1.012, 4.17, 10.112], [10.2, 5.67, 12.478], [3.98, 4.497, 8.342], [5.157, 0.792, 7.695], [2.388, 5.024, 10.053], [8.508, 9.831, 11.71], [3.938, 10.138, 11.641], [7.414, 4.981, 6.8], [8.152, 8.689, 10.621], [9.129, 7.445, 10.766], [7.639, 6.336, 19.467], [0.227, 7.641, 17.858], [7.583, 1.291, 19.576], [4.69, 7.287, 17.753], [9.224, 0.016, 19.843], [7.433, 5.015, 17.883], [9.378, 7.799, 20.042], [5.95, 9.58, 16.412], [3.808, 4.765, 18.777], [9.282, 2.584, 19.932], [2.344, 9.526, 23.684], [5.819, 7.795, 20.037], [2.342, 2.841, 22.158], [2.373, 3.49, 18.098], [5.842, 8.09, 22.164], [9.283, 9.107, 18.405], [4.093, 6.687, 21.678], [5.81, 2.554, 20.02], [9.344, 9.522, 23.689], [7.592, 9.209, 21.871], [2.342, 1.465, 23.631], [9.402, 5.225, 19.374], [4.044, 2.273, 18.015], [4.095, 0.176, 23.256], [4.201, 7.284, 13.493], [9.081, 3.77, 17.802], [2.343, 6.716, 23.634], [0.593, 9.209, 21.868], [0.596, 6.688, 21.677], [0.374, 10.309, 17.942], [0.592, 3.959, 21.866], [5.843, 2.842, 22.159], [7.594, 0.175, 23.257], [2.34, 4.274, 23.685], [7.591, 6.689, 21.678], [5.701, 5.448, 13.353], [4.092, 1.438, 21.675], [7.593, 5.425, 23.257], [0.595, 1.437, 21.673], [9.343, 2.841, 22.158], [5.944, 5.271, 19.833], [5.844, 4.27, 23.688], [5.966, 0.038, 19.711], [4.092, 5.425, 23.259], [7.594, 1.437, 21.674], [5.888, 9.047, 18.318], [0.594, 5.425, 23.256], [9.343, 6.712, 23.631], [0.471, 1.262, 19.503], [4.093, 3.96, 21.87], [2.37, 7.515, 19.861], [9.343, 8.091, 22.162], [2.193, 0.161, 19.807], [4.096, 9.212, 21.867], [9.343, 1.461, 23.627], [2.69, 4.517, 16.15], [2.344, 8.092, 22.161], [4.07, 1.009, 19.568], [0.594, 0.176, 23.254], [4.036, 9.883, 18.294], [4.273, 6.456, 19.646], [0.481, 2.64, 17.922], [5.842, 9.519, 23.693], [1.291, 5.271, 18.199], [9.344, 4.272, 23.686], [2.218, 2.692, 19.977], [5.749, 3.822, 18.304], [7.443, 2.547, 18.01], [0.468, 6.489, 19.547], [5.844, 1.46, 23.626], [7.594, 3.96, 21.868], [5.84, 6.711, 23.634], [5.87, 8.046, 14.292], [3.847, 7.16, 16.663], [1.056, 3.566, 11.616], [6.934, 10.464, 16.495], [5.082, 4.241, 16.407], [2.104, 9.108, 18.269], [9.794, 4.871, 16.114], [1.084, 6.079, 16.249], [7.104, 0.955, 15.644], [9.245, 4.127, 14.911], [8.616, 2.953, 15.55], [4.59, 4.717, 12.844], [3.494, 5.49, 12.86], [4.155, 6.304, 15.596], [7.716, 10.383, 17.721], [8.203, 4.794, 14.136], [7.148, 8.097, 13.92], [7.643, 7.836, 18.128], [4.011, 4.909, 16.017], [10.328, 3.675, 14.05]]}, "structure_after_r2SCAN": {"cell_angstrom": [10.5, 10.5, 29.0], "elements": "Si Si O O O Si O Si Si O O Si O O Si O O O O O O Si O O Si Si Si Si O O O Si O O O O Si O Si O O O O O Si O O O Si O O Si O Si O O Si O O O Si O Si O O O O O Si O Si O Hf O Hf O O O O O O O O O Hf Hf Hf Hf O O O O O O O Hf Hf Hf O O O O O Hf Hf O O O O Hf O Hf O O O Hf O Hf Hf O Hf O O Hf O O O O Hf Hf Hf O Hf O O O O O Hf O Hf O O O O B O B O Lu O Lu O B O B O O O O B O B O", "tags": "11010011101110000100101101000010011000100000001101111100010111110011101111111111112121212122211211222122222122221212212212121221212111212111122211111111111111111111", "positions_angstrom": [[6.98, 5.587, 12.853], [5.689, 7.507, 9.597], [6.332, 1.3, 5.307], [4.352, 3.664, 12.117], [5.314, 8.679, 8.515], [4.929, 1.329, 6.161], [6.402, 2.416, 13.292], [7.602, 3.733, 10.621], [1.302, 8.939, 12.597], [9.841, 3.925, 7.034], [-0.055, 5.47, 10.064], [8.857, 9.914, 13.236], [4.485, 1.071, 12.166], [1.359, 10.039, 5.554], [8.41, 9.022, 7.502], [3.289, 8.158, 5.734], [5.456, 6.79, 6.531], [7.095, 5.127, 11.304], [3.045, 9.826, 7.747], [9.927, 9.384, 7.072], [4.453, 6.578, 10.119], [8.284, 3.799, 7.496], [2.12, 10.161, 11.861], [2.224, 8.294, 13.748], [10.483, 0.13, 6.199], [10.287, 6.61, 11.225], [7.74, 1.018, 6.082], [6.879, 6.454, 7.225], [4.402, 2.863, 6.241], [0.426, 1.409, 7.069], [8.6, 0.934, 13.723], [3.821, 6.833, 6.513], [3.861, 0.31, 5.471], [6.375, 2.643, 10.742], [1.516, 7.551, 16.32], [8.003, 7.577, 6.896], [0.567, 2.962, 7.461], [3.082, 6.84, 7.992], [9.996, 4.031, 12.539], [7.867, 2.301, 7.068], [8.279, 9.181, 9.094], [9.19, 0.723, 5.328], [6.716, 6.516, 8.844], [3.444, 5.372, 5.887], [4.472, 10.071, 8.52], [1.948, 3.514, 6.886], [7.956, 9.007, 14.269], [4.066, 10.453, 10.004], [2.856, 9.693, 6.117], [7.523, 7.085, 13.074], [8.836, 3.341, 11.609], [3.413, 5.755, 9.17], [6.499, 8.215, 10.784], [7.335, 1.706, 14.38], [8.104, 3.951, 9.088], [0.556, 2.949, 9.079], [3.469, 4.04, 6.836], [0.918, 7.743, 11.521], [7.447, 10.14, 6.864], [-0.077, 9.508, 13.275], [5.387, 2.406, 12.042], [4.302, 8.84, 12.107], [0.926, 4.152, 10.167], [10.031, 5.697, 12.567], [3.98, 4.497, 8.342], [5.157, 0.792, 7.695], [2.316, 4.973, 10.026], [8.336, 9.795, 11.704], [3.736, 10.25, 11.568], [7.414, 4.981, 6.8], [8.046, 8.66, 10.598], [8.98, 7.391, 10.782], [6.48, 6.271, 19.108], [-0.905, 7.553, 17.503], [6.413, 1.176, 19.213], [3.563, 7.255, 17.437], [8.068, -0.079, 19.481], [6.317, 4.909, 17.581], [8.206, 7.722, 19.677], [4.714, 9.785, 16.066], [2.712, 4.676, 18.404], [8.106, 2.493, 19.565], [1.163, 9.404, 23.324], [4.654, 7.723, 19.68], [1.161, 2.719, 21.798], [1.27, 3.404, 17.744], [4.66, 7.968, 21.804], [8.134, 9.014, 18.031], [2.911, 6.565, 21.318], [4.646, 2.45, 19.664], [8.162, 9.4, 23.328], [6.411, 9.087, 21.511], [1.16, 1.343, 23.271], [8.258, 5.154, 19.082], [2.901, 2.172, 17.646], [2.913, 0.054, 22.896], [4.008, 7.432, 13.45], [7.965, 3.646, 17.588], [1.162, 6.594, 23.273], [-0.589, 9.087, 21.508], [-0.586, 6.566, 21.317], [-0.784, 10.232, 17.58], [-0.589, 3.837, 21.505], [4.661, 2.72, 21.798], [6.412, 0.053, 22.897], [1.159, 4.152, 23.325], [6.41, 6.567, 21.318], [5.36, 5.626, 13.116], [2.91, 1.316, 21.314], [6.412, 5.303, 22.897], [-0.586, 1.315, 21.312], [8.162, 2.719, 21.798], [4.794, 5.2, 19.489], [4.663, 4.148, 23.327], [4.797, -0.059, 19.36], [2.911, 5.303, 22.899], [6.413, 1.315, 21.314], [4.727, 9.01, 17.927], [-0.588, 5.303, 22.896], [8.162, 6.59, 23.271], [-0.673, 1.145, 19.141], [2.912, 3.838, 21.51], [1.208, 7.447, 19.525], [8.162, 7.969, 21.802], [1.018, 0.041, 19.461], [2.915, 9.09, 21.507], [8.162, 1.339, 23.267], [1.706, 4.523, 15.845], [1.163, 7.97, 21.801], [2.892, 0.923, 19.208], [-0.588, 0.054, 22.894], [2.864, 9.804, 17.946], [3.124, 6.379, 19.295], [-0.619, 2.56, 17.628], [4.661, 9.397, 23.332], [0.231, 5.195, 17.926], [8.162, 4.15, 23.325], [1.12, 2.571, 19.622], [4.631, 3.736, 17.966], [6.292, 2.427, 17.641], [-0.682, 6.409, 19.191], [4.663, 1.338, 23.265], [6.412, 3.838, 21.508], [4.659, 6.589, 23.273], [5.752, 7.988, 14.376], [2.767, 7.082, 16.328], [0.83, 3.581, 11.7], [5.869, 10.44, 16.111], [4.074, 4.124, 16.031], [0.941, 9.011, 17.9], [8.793, 4.826, 16.046], [0.044, 5.966, 15.915], [6.385, 0.695, 15.151], [8.566, 4.04, 14.824], [7.928, 2.82, 15.417], [4.241, 4.938, 12.559], [3.174, 5.741, 12.608], [3.263, 6.263, 15.316], [6.574, 10.302, 17.374], [7.675, 4.673, 13.926], [7.011, 8.031, 13.93], [6.471, 7.769, 17.759], [3.036, 4.86, 15.686], [9.847, 3.726, 14.13]]}, "run_times": ["melt and quench of 2 cells with the learned potential PET-MAD, 64 runs (164 atoms): 1,990 to 3,538 s each on 4 vCPUs (AMD EPYC, Intel Xeon).", "r²SCAN relaxation, 128 runs (164 atoms): 103 to 1,039 s each on 16 vCPUs (AMD EPYC, Intel Xeon).", "HSE06 single point, 4 runs (164 atoms): 439 to 869 s each on 16 vCPUs (AMD EPYC, Intel Xeon)."]}